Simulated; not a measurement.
{"formula": "Yb2RhIrO6", "space_group": "C2/m", "property": "magnetic ground state among collinear orders", "method": {"name": "r²SCAN", "program": "dft", "known_error": "On compounds of Ce, Yb and the actinides in our tests, it told rightly whether a magnet has a net moment or is an antiferromagnet in 29 of 41, and gave moments to 30 of 43 that have no magnetic order. Its competing phases and elements may have used any of our builds. Put on one zero, their energies agreed within 0.13 meV per atom in nine of ten, but about one magnetic run in fifty ended in another state."}, "notes": ["The moments are spins alone, and a site's is that within a sphere whose radius is about 0.4 of its atom's shortest bond.", "A label such as O1 counts that element's sites, in the structure's order.", "The values with spin–orbit coupling rest on a further run, with no atom moved and the spins started along c. All the others leave it out.", "r²SCAN binds trivalent Yb too weakly, by about 0.6 eV for each Yb atom beyond its usual error, and divalent YbCl₂ by 0.4, in our tests against measurement. It also puts Yb's filled 4f levels too high, which narrows the gap of a compound of divalent Yb or closes it.", "r²SCAN can give a metal moments that are too large, or that the real one lacks, and can choose the wrong order."], "caution": "Some of these results are doubtful; see the notes after them.", "structure": {"cell": {"a": 9.578, "b": 3.198, "c": 7.226, "beta": 90.3}, "sites": [["Yb", "4i", 0.2476, 0, 0.7545], ["Rh", "2a", 0, 0, 0], ["Ir", "2c", 0, 0, 0.5], ["O", "4i", 0.0921, 0, 0.2515], ["O", "4i", 0.3651, 0, 0.0506], ["O", "4i", 0.3681, 0, 0.4502]], "relaxed_in": "r²SCAN", "starting_structure": "a guess, made by putting other elements into another crystal's structure, and relaxing or resizing it with learned potentials"}, "values": {"magnetic_order": "ferromagnetic", "kind_of_order_is_decided_in_this_method": false, "net_moment_μB_per_formula_unit": 2.0, "magnetisation_T": 0.21, "site_moments_μB": {"Yb": 0.74, "Rh": 0.04, "Ir": 0.2, "O1": 0.05, "O3": 0.03}, "spin_polarisation_at_fermi_level_percent": -99, "whole_band_gap_of_the_insulating_spin_eV": 1.39, "with_spin_orbit": {"sizes_of_spin_moments_μB": {"Yb": 0.65, "Ir": 0.17}, "net_spin_moment_μB_per_formula_unit": 1.76}, "without_it_on_the_same_k_points": {"sizes_of_spin_moments_μB": {"Yb": 0.74, "Ir": 0.2}, "net_spin_moment_μB_per_formula_unit": 2.0}, "list_of_orders": [{"order": "parallel spins", "energy_meV_per_magnetic_atom": 0}, {"order": "spins opposed in none of the Ir–Ir pairs at 5.05 Å, all at 7.23 Å, none of the Yb–Yb pairs at 3.20 Å, all at 3.89 Å and all at 5.94 Å", "energy_meV_per_magnetic_atom": 2.0}, {"order": "spins opposed in all of the Ir–Ir pairs at 5.05 Å, none at 7.23 Å, none of the Yb–Yb pairs at 3.20 Å, all at 3.89 Å and none at 5.94 Å", "energy_meV_per_magnetic_atom": 6.3}]}, "ground_state": {"method": "r²SCAN", "program": "dft", "energy_above_hull_meV_per_atom": 53}, "notes_on_the_results": {"notes": ["By their coarse meshes of k-points, the list's energies can be several meV off.", "The polarisation is averaged over about 0.1 eV, and is negative since it favours the minority spin.", "The magnetic order is undecided, since the lowest states are too close to rank with confidence. One of them has opposed spins and no net moment, and the values are for another.", "This is the lowest state found from 13 collinear starts. The list's distances and energies, per Yb, are from rougher runs with fewer k-points, on the structure relaxed from parallel spins. With the two compared states relaxed and with the full k-points, the best other state lies 1.9 meV per Yb higher. The list leaves out further states, from +10.2 up.", "It is a half-metal, with its gap in the majority spin.", "With an open 4f shell on Yb, the crystal may really have a gap: in our tests r²SCAN left none in NaYbS₂, to which HSE06 gave 2.2 eV."]}}